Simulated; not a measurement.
{"formula": "Nb4VIr5", "space_group": "P4/mmm", "property": "Bader charges", "method": {"name": "r²SCAN, with Bader's analysis of the density", "program": "our DFT code", "known_error": "In our tests on over 100 crystals, our DFT code's and VASP's mean charges of an element differed by 0.01 e in the median, and by about 0.3 e at most, in perchlorates, where our DFT code's match a calculation with all the electrons."}, "notes": ["A Bader charge is not an oxidation state: in a salt it's usually smaller, and in an alloy it also counts how the atoms share the space.", "Our own script averages the atoms' charges, and gives any maximum of the density on a bond between two like atoms of a non-metal or metalloid to those atoms.", "Electrons between the atoms, as in an electride, count as an atom's unless the density has a maximum there.", "The values leave out spin–orbit coupling.", "The remaining notes are on the crystal's structure and ground state.", "r²SCAN can give a metal moments that are too large, or that the real one lacks, and can choose the wrong order."], "caution": "The crystal's structure or ground state is in some doubt; see the notes after the results.", "structure": {"cell": {"a": 2.846, "c": 19.028}, "sites": [["Nb", "2g", 0, 0, 0.1938], ["Nb", "2g", 0, 0, 0.3977], ["V", "1a", 0, 0, 0], ["Ir", "1d", 0.5, 0.5, 0.5], ["Ir", "2h", 0.5, 0.5, 0.0873], ["Ir", "2h", 0.5, 0.5, 0.2958]], "relaxed_in": "r²SCAN", "starting_structure": "a calculated one from the Alexandria database"}, "values": {"mean_charges_e": {"Nb": 1.21, "V": 1.27, "Ir": -1.22}, "mean_basin_volumes_Å3": {"Nb": 12.7, "V": 8.7, "Ir": 18.9}}, "ground_state": {"method": "r²SCAN", "program": "our DFT code", "energy_above_hull_meV_per_atom": 8, "magnetic_order": "antiferromagnetic", "kind_of_order_is_decided_in_this_method": false}, "notes_on_the_results": {"notes": ["The remaining notes are on the crystal's structure and ground state.", "The magnetic order is undecided, since the lowest states are too close to rank with confidence.", "In its magnetic order, a distortion shifts atoms by up to 0.05 Å, which is averaged out in the structure that is given."]}, "run_times": {"this_property": ["Our DFT code, r²SCAN single point with Bader charges (40 atoms, 144 k-points, spin-polarised): 5.0 min on 16 vCPUs (AMD EPYC)."]}}